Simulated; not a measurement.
{"formula": "ZnGa2TeS3", "space_group": "P1", "property": "surface energy and band edges", "of": {"face": "(1 0 -1)", "terminations": ["S, with Zn at 0.53 Å beneath it as cut", "S, with Ga at 0.56 Å beneath it as cut"]}, "method": {"name": "r²SCAN on a slab", "program": "dft"}, "notes": ["The cut breaks 2.9 Ga–S (2.30 Å) and 2.9 Zn–S (2.36 Å) bonds per nm², for the two new faces together.", "The slab's two sides differ, so its energy and stress are their means, and any pair of numbers is in the order of the terminations.", "The slab is bare and stoichiometric. A learned potential (PET-OMat) chose its cut.", "The values leave out spin–orbit coupling.", "The remaining notes are on the crystal's structure and ground state.", "The gap in r²SCAN is typically 20 to 30% too narrow, by our tests."], "caution": "Some of these results are doubtful; see the notes after them.", "structure": {"cell": {"a": 5.481, "b": 5.557, "c": 6.489, "alpha": 112.6, "beta": 112.85, "gamma": 92.03}, "sites": [["Zn", "1a", 0, 0, 0], ["Ga", "1a", 0.5234, 0.4839, 0.0059], ["Ga", "1a", 0.7853, 0.2654, 0.5238], ["Te", "1a", 0.3832, 0.8587, 0.2974], ["S", "1a", 0.1449, 0.1357, 0.7565], ["S", "1a", 0.6459, 0.6112, 0.7554], ["S", "1a", 0.8855, 0.3678, 0.2513]], "relaxed_in": "r²SCAN", "starting_structure": "a calculated one from the Open Quantum Materials Database", "slab": {"atoms": 35, "thickness_A": 24.2, "surface_cell": {"a": 5.56, "b": 6.67, "gamma": 113.8}}}, "values": {"mean_surface_energy_J_per_m2": null, "ionisation_energy_eV": null, "electron_affinity_eV": null}, "ground_state": {"method": "r²SCAN", "program": "dft", "energy_above_hull_meV_per_atom": 31, "magnetic_order": "none"}, "notes_on_the_results": {"notes": ["As cut, the slab has an electric field inside, from a polar cut or from charge that passes between its sides, and it wasn't relaxed. Another termination of this face needn't have one. Such a field tilts a slab's levels, and makes its energy depend on its thickness. So its figures are unreliable, and none is given as a value."], "on_the_method": {"known_error": "None applies, since it gives no value."}}, "run_times": {"this_property": ["The learned potential PET-OMat, first guess at the structure, which DFT may not use (7 atoms): 10 s on 4 vCPUs (AMD EPYC).", "The learned potential PET-OMat, screening and relaxations of candidate slabs, 6 runs (at most 128 atoms): from 46 s (1 face) to 4.4 min (14 faces) on 16 vCPUs, summing to 9.2 min.", "r²SCAN single point, 27 runs: from 11 s (42 atoms, 6 k-points, cell with vacuum) to 5.3 min (42 atoms, 81 k-points, cell with vacuum) on 16 vCPUs, summing to 39 min.", "r²SCAN single point, 6 runs: from 12 s (7 atoms, 60 k-points) to 25 s (14 atoms, 40 k-points) on 4 vCPUs (Intel Xeon), summing to 92 s.", "r²SCAN relaxation in a fixed cell, 2 runs (6 k-points, cell with vacuum, 6 steps): 47 s (42 atoms) and 89 s (56 atoms) on 16 vCPUs (Intel Xeon).", "r²SCAN single point with band energies (56 atoms, 8 k-points, bands at 22 k-points, cell with vacuum): 2.1 min on 16 vCPUs (Intel Xeon).", "r²SCAN single point with band energies, 2 runs (7 atoms, bands at 1 k-point): 11 s (48 k-points) and 13 s (64 k-points) on 4 vCPUs (Intel Xeon).", "HSE06 single point with band energies (7 atoms, 64 k-points, bands at 2 k-points): 24 s on 16 vCPUs (AMD EPYC).", "HSE06 single point (42 atoms, 6 k-points, cell with vacuum): 92 s on 16 vCPUs (AMD EPYC).", "Together these used 15 vCPU-hours.", "These runs were for 9 cuts of its faces together."]}}